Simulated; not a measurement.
{"material": "ZrGe on InAlAs₂(001)", "family": "metallic compounds on III–V and II–VI semiconductors", "design": {"semiconductor": "InAlAs2", "face": "(001)", "contact": "ZrGe"}, "name": "ZrGe on InAlAs₂(001)", "semiconductor": "InAlAs2", "semiconductor_face": "(001)", "contact": "ZrGe", "contact_structure": "FeB type", "contact_space_group": "Pnma", "spin": "none, so any magnetic order is left out", "terminating_element": null, "segregated_element": null, "method": "Periodic cells of alternating semiconductor and contact, each with two interfaces and its own orientation of the contact, which takes the strain. The learned potential PET-MAD chose each cell's endings and arrangement. Our DFT code then relaxed all but the semiconductor's middle in r²SCAN (with that build's own PAW datasets, at 480 eV). That build's own runs of the bulk crystals set its energies and levels against tables of the crystals' lattices, energies of formation and HSE06 band edges. Those tables and the comparison with measurements were made beforehand, with older builds of our DFT code. A barrier joins r²SCAN's Fermi level to the bulk's HSE06 band edges through the electrostatic potential in that middle, with spin–orbit coupling in the valence edge. It and the interface energy are means of the cell's two interfaces. The interface energy is against the bulk semiconductor and the strained contact, whose strain energy is the learned potential's, at the chemical potentials given, which are in the middle of any range that is left free, and against the pure element for any added atoms. That with no reservoir has each cell at the potentials that favour it least, of those that the two crystals allow with the difference between the two mixed elements held as given. A relaxation has settled once its forces are under 0.12 eV/Å and the next step promises under 0.03 eV, or once they are under 0.35 eV/Å and two steps have gained under 0.03 eV.", "check_against_measurements": {"summary": "This method failed its comparison with measurements on such contacts. Against 47 published barriers of cleanly laid contacts on III–V crystals, nearly all pure metals and two on an antimony-covered face, it was 0.30 eV off (root mean square), and 0.19 eV too low on average. The difference between two contacts on one crystal was 0.22 eV off, which is worse than the 0.17 eV of predicting none, though the difference between two semiconductors under one metal did beat that. These compounds, the ordered alloys and interface energies are unchecked. So these values are this method's, and aren't known to be a real contact's.", "properties": {}}, "notes": ["arsenic's chemical potential is against its layers as r²SCAN relaxed them, which lie much further apart than in grey arsenic", "every interface is clean and at 0 K; the search lets the outer 3 to 4 Å of each crystal mix, which for a reactive metal can take up most or all of the contact, as that may be only 11 Å thick", "the search is short and can miss the lowest arrangement, and the barriers have no image lowering or band bending", "the k-mesh is shifted to leave out the zone's centre, so states at a band's very edge aren't sampled; a negative barrier means that the Fermi level lies in the band, and its size is rough", "VASP supplied the band edges' small steps from the k-mesh to the true extrema, and the spin–orbit shift", "the two mixed elements' chemical potentials differ as the energies of formation of InAs and AlAs do, or as nearly as the contact allows", "InAlAs₂ is an ordered crystal, which stands for the alloy with equal parts"], "caution": "Some of these results are doubtful; see the notes after them.", "electron_barrier_eV": 0.47, "hole_barrier_eV": 0.89, "hse06_band_gap_eV": 1.36, "interface_energy_J_per_m2": 0.37, "interface_energy_with_no_reservoir_J_per_m2": 1.39, "values_are": "means over the cells", "cells_without_a_result": 0, "barrier_standard_error_eV": 0.13, "barrier_standard_error_is": "from the difference between a cell's two interfaces", "chemical_potentials_against_the_elements_eV": {"In": -0.37, "Al": -0.85, "As": -0.37, "Zr": -0.88, "Ge": -0.88}, "cells": [{"contact_face": "(100)", "contact_strains_percent": [3.0, -5.0], "area_angstrom2": 103.6, "formula": "Al23As54Ge30In24Zr43", "electron_barrier_eV": 0.55, "hole_barrier_eV": 0.81, "interface_energy_J_per_m2": 0.53, "rough_electron_barriers_at_the_semiconductors_upper_and_lower_faces_from_the_field_in_its_middle_eV": [0.78, 0.31], "depth_of_the_deepest_atom_whose_bonding_differs_from_the_bulks_angstrom": 4.3, "k_mesh": [4, 2, 1], "largest_force_eV_per_angstrom": 0.04, "relaxation_settled": true, "thickest_mixed_layer_angstrom": 1.8, "contact_atoms": 73, "contact_atoms_over_3.6_angstrom_from_the_semiconductors": 50, "structure_from_the_learned_potential": {"lattice_angstrom": [[4.156, 8.311, 0.0], [-8.311, 8.311, 0.0], [-3.815, 2.869, 38.403]], "species": ["Ge", "Ge", "Ge", "Ge", "Ge", "Ge", "Ge", "Ge", "Ge", "Ge", "Zr", "Zr", "Zr", "Zr", "Zr", "Zr", "Zr", "Zr", "Zr", "Zr", "As", "As", "As", "As", "As", "As", "In", "Zr", "In", "In", "Zr", "In", "In", "In", "As", "As", "As", "As", "As", "As", "Al", "Al", "Al", "Al", "Al", "Al", "As", "As", "As", "As", "As", "As", "In", "In", "In", "In", "In", "In", "As", "As", "As", "As", "As", "As", "Al", "Al", "Al", "Al", "Al", "Al", "As", "As", "As", "As", "As", "As", "In", "In", "In", "In", "In", "In", "As", "As", "As", "As", "As", "As", "Al", "Al", "Al", "Al", "Al", "Al", "As", "As", "As", "As", "As", "As", "In", "In", "In", "In", "In", "In", "As", "As", "As", "As", "As", "Al", "Al", "Al", "Al", "As", "As", "Al", "Zr", "As", "As", "As", "As", "As", "Zr", "Zr", "Zr", "Zr", "Zr", "Zr", "Zr", "Zr", "Zr", "Zr", "Ge", "Ge", "Ge", "Ge", "Ge", "Ge", "Ge", "Ge", "Ge", "Ge", "Zr", "Zr", "Zr", "Zr", "Zr", "Zr", "Zr", "Zr", "Zr", "Zr", "Ge", "Ge", "Ge", "Ge", "Ge", "Ge", "Ge", "Ge", "Ge", "Ge", "Zr", "Zr", "Zr", "Zr", "Zr", "Zr", "Zr", "Zr", "Zr", "Zr"], "cartesian_positions_angstrom": [[-3.604, 10.707, -15.975], [-6.947, 9.095, -15.958], [-0.267, 12.398, -15.965], [2.219, 7.393, -15.949], [-1.086, 5.778, -15.923], [-3.653, 15.04, -15.216], [-4.54, 8.38, -15.161], [1.343, 5.051, -15.145], [-1.148, 10.028, -15.168], [-2.002, 3.368, -15.14], [-2.532, 12.678, -14.44], [-3.338, 6.059, -14.387], [-5.811, 11.006, -14.36], [-0.832, 0.974, -14.324], [0.063, 7.716, -14.273], [-2.929, 9.422, -13.249], [-5.347, 14.368, -13.214], [-0.494, 4.473, -13.203], [-6.28, 7.676, -13.148], [0.358, 11.142, -13.168], [-5.061, 5.191, -12.503], [-1.713, 6.991, -12.451], [0.74, 1.936, -12.467], [-4.099, 11.95, -12.415], [1.69, 8.5, -12.244], [-2.174, 3.767, -11.275], [-4.537, 8.58, -10.89], [-4.281, 16.593, -10.817], [1.743, 5.935, -10.496], [-1.773, 10.238, -10.61], [-5.977, 11.226, -10.7], [-2.165, 14.507, -10.38], [-2.132, 6.03, -10.003], [2.033, 10.075, -9.682], [-4.307, 14.618, -8.745], [-4.048, 10.451, -8.791], [0.451, 1.992, -8.717], [-4.299, 6.324, -8.587], [0.02, 6.246, -8.546], [-0.185, 10.343, -8.452], [-0.042, 12.503, -7.225], [-4.153, 8.442, -7.276], [-4.19, 12.499, -7.344], [0.107, 0.014, -7.246], [0.025, 4.093, -7.31], [-0.013, 8.288, -7.143], [-2.137, 12.488, -5.934], [-6.179, 8.311, -5.883], [-6.23, 12.461, -5.934], [2.138, 8.321, -5.926], [-2.067, 4.141, -5.951], [-2.111, 8.299, -5.881], [-2.078, 10.389, -4.298], [-6.233, 6.233, -4.298], [-6.233, 10.389, -4.298], [2.078, 6.233, -4.298], [2.078, 10.389, -4.298], [-2.078, 6.233, -4.298], [-0.0, 10.389, -2.695], [-4.156, 6.233, -2.695], [-4.156, 10.389, -2.695], [-4.156, 14.545, -2.695], [0.0, 2.078, -2.695], [-0.0, 6.233, -2.695], [0.0, 12.467, -1.348], [-4.156, 8.311, -1.348], [-4.156, 12.467, -1.348], [0.0, 0.0, -1.348], [0.0, 4.156, -1.348], [0.0, 8.311, -1.348], [-2.078, 12.467, 0.0], [-6.233, 8.311, 0.0], [-6.233, 12.467, 0.0], [2.078, 8.311, 0.0], [-2.078, 4.156, 0.0], [-2.078, 8.311, 0.0], [-2.078, 10.389, 1.603], [-6.233, 6.233, 1.603], [-6.233, 10.389, 1.603], [2.078, 6.233, 1.603], [2.078, 10.389, 1.603], [-2.078, 6.233, 1.603], [-0.0, 10.389, 3.206], [-4.156, 6.233, 3.206], [-4.156, 10.389, 3.206], [-4.156, 14.545, 3.206], [0.0, 2.078, 3.206], [-0.0, 6.233, 3.206], [0.0, 12.467, 4.554], [-4.156, 8.311, 4.554], [-4.156, 12.467, 4.554], [0.0, 0.0, 4.554], [0.0, 4.156, 4.554], [0.0, 8.311, 4.554], [-2.09, 12.525, 5.913], [-6.229, 8.27, 5.899], [-6.202, 12.469, 5.937], [2.082, 8.277, 5.891], [-2.093, 4.112, 5.935], [-2.091, 8.35, 5.88], [2.663, 6.242, 7.494], [-2.147, 10.439, 7.462], [-2.084, 6.26, 7.435], [-2.66, 14.572, 7.539], [-6.081, 10.342, 7.491], [1.98, 10.309, 7.539], [0.252, 6.333, 8.871], [-4.384, 6.217, 8.895], [0.055, 1.886, 8.946], [-0.182, 10.226, 9.18], [-4.048, 10.347, 9.279], [-0.021, 4.151, 9.872], [-0.011, 12.476, 10.196], [-4.016, 8.113, 10.413], [-0.146, 8.084, 10.576], [-2.006, 3.618, 11.189], [-3.759, 14.116, 11.448], [-4.31, 11.695, 11.489], [-0.186, 1.552, 11.61], [-5.796, 9.262, 11.751], [1.507, 4.024, 11.787], [-2.065, 7.214, 12.036], [1.613, 8.499, 12.267], [-0.91, 13.2, 12.384], [0.46, 10.993, 13.152], [-6.49, 7.225, 13.192], [2.589, 6.102, 13.233], [-3.403, 9.317, 13.254], [-0.693, 4.53, 13.281], [-6.185, 10.886, 14.079], [-2.899, 12.553, 14.08], [-0.318, 7.776, 14.189], [-3.572, 6.062, 14.287], [3.069, 9.332, 14.477], [-1.572, 10.354, 15.004], [-2.415, 3.704, 15.23], [0.862, 5.459, 15.246], [-5.01, 8.562, 15.228], [-4.101, 15.254, 15.265], [-5.049, 12.868, 15.779], [-5.825, 6.131, 15.849], [0.05, 3.021, 15.868], [-2.51, 8.015, 15.875], [0.8, 9.602, 15.911], [-0.489, 12.175, 16.827], [-7.149, 8.912, 16.86], [-1.339, 5.635, 16.834], [-3.817, 10.556, 16.782], [2.012, 7.263, 16.875], [-0.919, 8.915, 17.893], [-3.416, 13.855, 17.864], [-1.72, 2.266, 17.872], [-4.246, 7.218, 17.865], [1.6, 3.93, 17.9], [-2.101, 11.255, 18.814], [3.753, 7.926, 18.861], [-2.93, 4.613, 18.826], [-5.393, 9.604, 18.821], [0.395, 6.286, 18.848], [1.301, 8.658, 19.513], [-5.357, 5.317, 19.525], [0.48, 2.006, 19.518], [-2.044, 6.989, 19.519], [-4.515, 11.962, 19.536], [0.111, 11.007, 20.457], [-6.506, 7.685, 20.46], [-0.728, 4.35, 20.452], [-3.204, 9.341, 20.458], [2.615, 6.014, 20.446], [-0.305, 7.676, 21.515], [-2.782, 12.664, 21.544], [3.031, 9.348, 21.509], [-3.636, 6.042, 21.54], [-6.118, 11.012, 21.543]]}, "structure_relaxed_in_r2scan": {"lattice_angstrom": [[4.156, 8.311, 0.0], [-8.311, 8.311, 0.0], [-3.801, 2.841, 38.367]], "species": ["Ge", "Ge", "Ge", "Ge", "Ge", "Ge", "Ge", "Ge", "Ge", "Ge", "Zr", "Zr", "Zr", "Zr", "Zr", "Zr", "Zr", "Zr", "Zr", "Zr", "As", "As", "As", "As", "As", "As", "In", "Zr", "In", "In", "Zr", "In", "In", "In", "As", "As", "As", "As", "As", "As", "Al", "Al", "Al", "Al", "Al", "Al", "As", "As", "As", "As", "As", "As", "In", "In", "In", "In", "In", "In", "As", "As", "As", "As", "As", "As", "Al", "Al", "Al", "Al", "Al", "Al", "As", "As", "As", "As", "As", "As", "In", "In", "In", "In", "In", "In", "As", "As", "As", "As", "As", "As", "Al", "Al", "Al", "Al", "Al", "Al", "As", "As", "As", "As", "As", "As", "In", "In", "In", "In", "In", "In", "As", "As", "As", "As", "As", "Al", "Al", "Al", "Al", "As", "As", "Al", "Zr", "As", "As", "As", "As", "As", "Zr", "Zr", "Zr", "Zr", "Zr", "Zr", "Zr", "Zr", "Zr", "Zr", "Ge", "Ge", "Ge", "Ge", "Ge", "Ge", "Ge", "Ge", "Ge", "Ge", "Zr", "Zr", "Zr", "Zr", "Zr", "Zr", "Zr", "Zr", "Zr", "Zr", "Ge", "Ge", "Ge", "Ge", "Ge", "Ge", "Ge", "Ge", "Ge", "Ge", "Zr", "Zr", "Zr", "Zr", "Zr", "Zr", "Zr", "Zr", "Zr", "Zr"], "cartesian_positions_angstrom": [[-3.624, 10.697, -15.975], [-6.952, 9.073, -15.976], [-0.282, 12.38, -15.964], [2.211, 7.385, -15.959], [-1.104, 5.758, -15.936], [-3.692, 15.087, -15.19], [-4.58, 8.432, -15.133], [1.304, 5.11, -15.125], [-1.195, 10.075, -15.15], [-2.039, 3.435, -15.14], [-2.563, 12.724, -14.465], [-3.384, 6.097, -14.382], [-5.855, 11.048, -14.396], [-0.88, 1.042, -14.389], [0.009, 7.732, -14.289], [-2.957, 9.484, -13.215], [-5.374, 14.401, -13.178], [-0.494, 4.448, -13.182], [-6.337, 7.734, -13.099], [0.365, 11.144, -13.15], [-5.079, 5.187, -12.491], [-1.744, 7.007, -12.432], [0.693, 1.946, -12.483], [-4.134, 11.968, -12.431], [1.655, 8.572, -12.314], [-2.145, 3.69, -11.222], [-4.346, 8.405, -10.871], [-4.372, 16.545, -10.86], [1.854, 5.787, -10.45], [-1.747, 10.29, -10.597], [-5.902, 11.022, -10.738], [-2.171, 14.523, -10.384], [-2.063, 5.951, -10.005], [2.039, 10.045, -9.602], [-4.264, 14.612, -8.7], [-4.05, 10.428, -8.753], [0.455, 2.002, -8.714], [-4.272, 6.333, -8.606], [0.063, 6.238, -8.549], [-0.197, 10.349, -8.416], [-0.031, 12.496, -7.212], [-4.14, 8.43, -7.258], [-4.193, 12.483, -7.33], [0.118, 0.029, -7.249], [0.023, 4.093, -7.316], [-0.008, 8.271, -7.144], [-2.133, 12.49, -5.923], [-6.173, 8.31, -5.873], [-6.234, 12.464, -5.924], [2.147, 8.321, -5.922], [-2.064, 4.148, -5.939], [-2.1, 8.296, -5.869], [-2.078, 10.389, -4.298], [-6.233, 6.233, -4.298], [-6.233, 10.389, -4.298], [2.078, 6.233, -4.298], [2.078, 10.389, -4.298], [-2.078, 6.233, -4.298], [0.0, 10.389, -2.695], [-4.156, 6.233, -2.695], [-4.156, 10.389, -2.695], [-4.156, 14.545, -2.695], [0.0, 2.078, -2.695], [0.0, 6.233, -2.695], [0.0, 12.467, -1.348], [-4.156, 8.311, -1.348], [-4.156, 12.467, -1.348], [0.0, 0.0, -1.348], [0.0, 4.156, -1.348], [0.0, 8.311, -1.348], [-2.078, 12.467, 0.0], [-6.233, 8.311, 0.0], [-6.233, 12.467, 0.0], [2.078, 8.311, 0.0], [-2.078, 4.156, 0.0], [-2.078, 8.311, 0.0], [-2.078, 10.389, 1.603], [-6.233, 6.233, 1.603], [-6.233, 10.389, 1.603], [2.078, 6.233, 1.603], [2.078, 10.389, 1.603], [-2.078, 6.233, 1.603], [0.0, 10.389, 3.206], [-4.156, 6.233, 3.206], [-4.156, 10.389, 3.206], [-4.156, 14.545, 3.206], [0.0, 2.078, 3.206], [0.0, 6.233, 3.206], [0.0, 12.467, 4.554], [-4.156, 8.311, 4.554], [-4.156, 12.467, 4.554], [0.0, 0.0, 4.554], [0.0, 4.156, 4.554], [0.0, 8.311, 4.554], [-2.083, 12.538, 5.906], [-6.229, 8.274, 5.884], [-6.207, 12.49, 5.914], [2.082, 8.286, 5.891], [-2.096, 4.123, 5.933], [-2.089, 8.35, 5.876], [2.674, 6.25, 7.509], [-2.151, 10.447, 7.457], [-2.089, 6.269, 7.448], [-2.633, 14.582, 7.561], [-6.087, 10.362, 7.459], [1.982, 10.323, 7.544], [0.246, 6.339, 8.865], [-4.352, 6.264, 8.942], [0.06, 1.89, 8.929], [-0.183, 10.226, 9.182], [-4.084, 10.376, 9.233], [-0.018, 4.156, 9.872], [0.01, 12.489, 10.204], [-3.905, 8.194, 10.437], [-0.135, 8.07, 10.595], [-1.998, 3.55, 11.168], [-3.684, 14.006, 11.55], [-4.304, 11.589, 11.542], [-0.132, 1.552, 11.601], [-5.764, 9.25, 11.79], [1.511, 4.027, 11.806], [-2.005, 7.155, 12.067], [1.641, 8.485, 12.28], [-0.887, 13.194, 12.398], [0.459, 10.975, 13.165], [-6.539, 7.282, 13.259], [2.576, 6.087, 13.235], [-3.393, 9.259, 13.256], [-0.725, 4.51, 13.282], [-6.194, 10.855, 14.114], [-2.885, 12.525, 14.106], [-0.308, 7.753, 14.232], [-3.609, 6.05, 14.32], [3.076, 9.29, 14.493], [-1.576, 10.308, 15.032], [-2.416, 3.685, 15.242], [0.86, 5.415, 15.258], [-4.999, 8.526, 15.243], [-4.126, 15.209, 15.294], [-5.06, 12.855, 15.78], [-5.863, 6.154, 15.881], [0.017, 3.016, 15.885], [-2.517, 8.023, 15.889], [0.797, 9.638, 15.914], [-0.51, 12.199, 16.803], [-7.167, 8.912, 16.83], [-1.354, 5.643, 16.817], [-3.836, 10.561, 16.759], [1.976, 7.299, 16.85], [-0.941, 8.95, 17.916], [-3.45, 13.87, 17.905], [-1.74, 2.304, 17.922], [-4.264, 7.242, 17.882], [1.57, 3.96, 17.931], [-2.139, 11.29, 18.788], [3.719, 7.952, 18.848], [-2.96, 4.649, 18.807], [-5.429, 9.631, 18.798], [0.365, 6.317, 18.831], [1.296, 8.643, 19.513], [-5.365, 5.297, 19.523], [0.479, 1.982, 19.52], [-2.047, 6.977, 19.524], [-4.526, 11.933, 19.549], [0.103, 10.984, 20.38], [-6.521, 7.656, 20.411], [-0.734, 4.325, 20.392], [-3.217, 9.322, 20.403], [2.601, 5.983, 20.399], [-0.294, 7.646, 21.517], [-2.782, 12.633, 21.543], [3.035, 9.314, 21.513], [-3.631, 6.002, 21.54], [-6.127, 10.979, 21.546]]}}, {"contact_face": "(101)", "contact_strains_percent": [6.2, -6.9], "area_angstrom2": 69.1, "formula": "Al16As36Ge17In17Zr25", "electron_barrier_eV": 0.39, "hole_barrier_eV": 0.97, "interface_energy_J_per_m2": 0.21, "rough_electron_barriers_at_the_semiconductors_upper_and_lower_faces_from_the_field_in_its_middle_eV": [0.26, 0.52], "k_mesh": [4, 4, 1], "largest_force_eV_per_angstrom": 0.085, "relaxation_settled": true, "thickest_mixed_layer_angstrom": 1.9, "contact_atoms": 42, "contact_atoms_over_3.6_angstrom_from_the_semiconductors": 20, "structure_from_the_learned_potential": {"lattice_angstrom": [[8.311, 0.0, 0.0], [0.0, 8.311, 0.0], [-4.161, 1.683, 37.269]], "species": ["Ge", "Ge", "Ge", "Ge", "Zr", "Zr", "Zr", "Zr", "Zr", "Zr", "Zr", "Zr", "As", "As", "As", "As", "In", "In", "In", "In", "In", "As", "As", "As", "As", "Al", "Al", "Al", "Al", "As", "As", "As", "As", "In", "In", "In", "In", "As", "As", "As", "As", "Al", "Al", "Al", "Al", "As", "As", "As", "As", "In", "In", "In", "In", "As", "As", "As", "As", "Al", "Al", "Al", "Al", "As", "As", "As", "As", "In", "In", "In", "In", "As", "As", "As", "As", "Al", "Al", "Al", "Al", "Zr", "As", "As", "As", "Ge", "As", "Zr", "Zr", "Zr", "Zr", "Zr", "Zr", "Zr", "Zr", "Ge", "Ge", "Ge", "Ge", "Ge", "Ge", "Zr", "Zr", "Ge", "Ge", "Zr", "Zr", "Zr", "Zr", "Ge", "Ge", "Zr", "Zr", "Ge", "Ge"], "cartesian_positions_angstrom": [[4.153, 3.865, -15.903], [8.311, 3.865, -15.89], [6.226, 7.545, -15.525], [2.083, 7.538, -15.542], [8.313, 1.035, -15.584], [4.153, 1.045, -15.543], [8.313, 6.103, -14.444], [4.156, 6.083, -14.436], [6.212, 3.298, -14.048], [2.096, 3.296, -14.051], [6.21, 8.389, -12.915], [2.102, 8.385, -12.922], [8.311, 1.764, -12.953], [4.153, 1.845, -12.869], [6.228, 5.634, -12.647], [2.08, 5.632, -12.648], [8.304, 4.093, -11.244], [2.113, 1.515, -10.208], [6.211, 1.522, -10.204], [6.201, 6.822, -10.16], [2.098, 6.816, -10.16], [8.306, 6.273, -8.642], [0.007, 2.034, -8.619], [4.16, 2.082, -8.639], [4.152, 6.269, -8.628], [0.003, 0.001, -7.202], [0.003, 4.146, -7.299], [4.158, 8.335, -7.228], [4.157, 4.159, -7.286], [6.23, -0.0, -5.887], [6.239, 4.158, -5.934], [2.087, -0.0, -5.887], [2.077, 4.158, -5.933], [6.233, 6.233, -4.298], [6.233, 2.078, -4.298], [2.078, 6.233, -4.298], [2.078, 2.078, -4.298], [0.0, 6.233, -2.695], [0.0, 2.078, -2.695], [4.156, 6.233, -2.695], [4.156, 2.078, -2.695], [0.0, 0.0, -1.348], [0.0, 4.156, -1.348], [4.156, 8.311, -1.348], [4.156, 4.156, -1.348], [6.233, 0.0, 0.0], [6.233, 4.156, 0.0], [2.078, 0.0, 0.0], [2.078, 4.156, 0.0], [6.233, 6.233, 1.603], [6.233, 2.078, 1.603], [2.078, 6.233, 1.603], [2.078, 2.078, 1.603], [0.0, 6.233, 3.206], [0.0, 2.078, 3.206], [4.156, 6.233, 3.206], [4.156, 2.078, 3.206], [0.0, 0.0, 4.554], [0.0, 4.156, 4.554], [4.156, 8.311, 4.554], [4.156, 4.156, 4.554], [6.233, 0.046, 5.938], [6.233, 4.114, 5.935], [2.077, 0.061, 5.84], [2.077, 4.068, 5.94], [2.076, 6.272, 7.32], [6.23, 6.23, 7.474], [2.073, 1.987, 7.603], [6.229, 2.093, 7.62], [0.102, 6.31, 9.063], [4.051, 6.308, 9.062], [0.016, 1.968, 9.235], [4.132, 1.968, 9.236], [0.187, 4.147, 10.356], [3.952, 4.146, 10.358], [4.906, 8.235, 10.498], [7.558, 8.238, 10.503], [2.068, 6.12, 11.252], [6.226, 4.41, 11.367], [4.1, 7.474, 12.774], [0.047, 7.472, 12.779], [6.228, 2.605, 13.082], [2.072, 3.027, 13.12], [8.206, 4.709, 13.23], [4.247, 4.709, 13.23], [4.003, 1.48, 14.294], [0.142, 1.48, 14.294], [6.228, 7.052, 14.616], [2.076, 7.058, 14.641], [6.23, 3.776, 15.737], [2.073, 3.779, 15.819], [8.31, 5.626, 15.794], [4.148, 5.622, 15.795], [6.23, 0.982, 16.05], [2.073, 0.932, 16.203], [4.155, 2.404, 17.054], [8.304, 2.404, 17.053], [4.189, 7.916, 17.422], [8.267, 7.918, 17.431], [2.073, 6.09, 17.468], [6.229, 6.046, 17.439], [4.147, 4.616, 18.593], [8.314, 4.616, 18.591], [2.072, 1.9, 18.936], [6.231, 1.894, 18.903], [4.154, 0.435, 20.028], [8.304, 0.44, 20.043], [2.073, 6.912, 20.08], [6.226, 6.902, 20.059], [2.072, 4.113, 20.463], [6.233, 4.102, 20.448]]}, "structure_relaxed_in_r2scan": {"lattice_angstrom": [[8.311, 0.0, 0.0], [0.0, 8.311, 0.0], [-4.16, 1.736, 37.256]], "species": ["Ge", "Ge", "Ge", "Ge", "Zr", "Zr", "Zr", "Zr", "Zr", "Zr", "Zr", "Zr", "As", "As", "As", "As", "In", "In", "In", "In", "In", "As", "As", "As", "As", "Al", "Al", "Al", "Al", "As", "As", "As", "As", "In", "In", "In", "In", "As", "As", "As", "As", "Al", "Al", "Al", "Al", "As", "As", "As", "As", "In", "In", "In", "In", "As", "As", "As", "As", "Al", "Al", "Al", "Al", "As", "As", "As", "As", "In", "In", "In", "In", "As", "As", "As", "As", "Al", "Al", "Al", "Al", "Zr", "As", "As", "As", "Ge", "As", "Zr", "Zr", "Zr", "Zr", "Zr", "Zr", "Zr", "Zr", "Ge", "Ge", "Ge", "Ge", "Ge", "Ge", "Zr", "Zr", "Ge", "Ge", "Zr", "Zr", "Zr", "Zr", "Ge", "Ge", "Zr", "Zr", "Ge", "Ge"], "cartesian_positions_angstrom": [[4.156, 3.856, -15.84], [8.315, 3.86, -15.847], [6.231, 7.528, -15.54], [2.085, 7.519, -15.559], [8.318, 1.002, -15.596], [4.154, 1.013, -15.555], [8.312, 6.107, -14.39], [4.158, 6.097, -14.4], [6.246, 3.304, -14.029], [2.07, 3.302, -14.036], [6.175, 8.379, -12.906], [2.142, 8.376, -12.918], [8.314, 1.665, -12.97], [4.158, 1.837, -12.891], [6.209, 5.656, -12.608], [2.106, 5.654, -12.612], [8.316, 4.076, -11.313], [2.088, 1.569, -10.257], [6.236, 1.568, -10.248], [6.207, 6.845, -10.168], [2.104, 6.846, -10.173], [8.312, 6.258, -8.645], [0.007, 2.014, -8.6], [4.159, 2.108, -8.666], [4.155, 6.268, -8.623], [0.002, -0.013, -7.195], [0.002, 4.133, -7.305], [4.156, 8.351, -7.257], [4.157, 4.16, -7.289], [6.22, -0.0, -5.88], [6.24, 4.16, -5.922], [2.094, -0.0, -5.879], [2.074, 4.16, -5.922], [6.233, 6.233, -4.298], [6.233, 2.078, -4.298], [2.078, 6.233, -4.298], [2.078, 2.078, -4.298], [0.0, 6.233, -2.695], [0.0, 2.078, -2.695], [4.156, 6.233, -2.695], [4.156, 2.078, -2.695], [0.0, 0.0, -1.348], [0.0, 4.156, -1.348], [4.156, 8.311, -1.348], [4.156, 4.156, -1.348], [6.233, 0.0, 0.0], [6.233, 4.156, 0.0], [2.078, 0.0, 0.0], [2.078, 4.156, 0.0], [6.233, 6.233, 1.603], [6.233, 2.078, 1.603], [2.078, 6.233, 1.603], [2.078, 2.078, 1.603], [0.0, 6.233, 3.206], [0.0, 2.078, 3.206], [4.156, 6.233, 3.206], [4.156, 2.078, 3.206], [0.0, 0.0, 4.554], [0.0, 4.156, 4.554], [4.156, 8.311, 4.554], [4.156, 4.156, 4.554], [6.233, 0.022, 5.935], [6.233, 4.11, 5.922], [2.078, 0.058, 5.847], [2.078, 4.094, 5.942], [2.077, 6.286, 7.37], [6.233, 6.203, 7.483], [2.077, 2.001, 7.596], [6.233, 2.082, 7.607], [0.068, 6.316, 9.071], [4.086, 6.316, 9.071], [0.012, 1.964, 9.214], [4.142, 1.964, 9.214], [0.217, 4.125, 10.364], [3.937, 4.127, 10.361], [4.916, 8.245, 10.516], [7.551, 8.246, 10.516], [2.076, 6.115, 11.201], [6.233, 4.464, 11.398], [4.047, 7.474, 12.747], [0.104, 7.474, 12.748], [6.232, 2.644, 13.131], [2.076, 3.02, 13.116], [8.243, 4.69, 13.237], [4.22, 4.69, 13.235], [4.017, 1.469, 14.292], [0.135, 1.47, 14.291], [6.23, 7.026, 14.518], [2.078, 7.014, 14.661], [6.234, 3.767, 15.772], [2.077, 3.803, 15.815], [8.286, 5.618, 15.794], [4.18, 5.615, 15.794], [6.231, 0.932, 16.005], [2.074, 0.907, 16.169], [4.145, 2.437, 17.06], [8.321, 2.439, 17.062], [4.181, 7.917, 17.415], [8.28, 7.92, 17.418], [2.075, 6.111, 17.489], [6.232, 6.073, 17.432], [4.146, 4.646, 18.622], [8.318, 4.647, 18.625], [2.08, 1.903, 18.914], [6.231, 1.894, 18.862], [4.161, 0.438, 20.03], [8.304, 0.458, 20.037], [2.073, 6.943, 20.114], [6.237, 6.931, 20.084], [2.073, 4.115, 20.466], [6.236, 4.104, 20.438]]}}], "notes_on_the_results": {"notes": ["in cells 1 and 2 the two interfaces together are rich in the semiconductor's anions, as the search could choose among a face's endings and add atoms; a real contact with fewer to draw on could have another barrier", "in all of its cells the two crystals have mixed, so the interface isn't abrupt: the barrier there is that of the mixed layer found, and not of the contact's own crystal and face, and the interface energy includes the heat of that reaction, as far as this thin cell and short search let it go", "the search could add or remove atoms at the chemical potentials given, as if from a reservoir, and the interface energy includes what that gained; had the two crystals been their only source, with pure elements left over or the alloy's proportions shifted, the same cells would give 1.39 J/m², or less if those elements reacted in turn", "along (001) this ordered alloy is a stack of pure planes, and the search tried only three of each face's four endings, so which parent compound's layer meets the contact, and a surplus of up to a plane, may come from that limit or from only a slight preference"]}, "run_times": ["structure search with the learned potential PET-MAD, 3 runs (111 to 174 atoms): 499 to 744 s each on 16 vCPUs (Intel Xeon).", "r²SCAN relaxation of a contact's cell in our DFT code (174 atoms): 166 s on 32 vCPUs (AMD EPYC).", "r²SCAN single point of a contact's cell in our DFT code, 2 runs (111 to 174 atoms): 86 to 89 s each on 32 vCPUs (AMD EPYC, Intel Xeon).", "r²SCAN single point of the bulk semiconductor in our DFT code (4 atoms): 5 s on 16 vCPUs (AMD EPYC).", "r²SCAN single points of the bulk references in our DFT code, 4 runs (1 to 8 atoms): 6 to 9 s each on 8 vCPUs (AMD EPYC, Intel Xeon).", "r²SCAN single points of the bulk references in our DFT code, 3 runs (1 to 2 atoms): 3 to 6 s each on 16 vCPUs (AMD EPYC).", "r²SCAN relaxation of a contact's cell in our DFT code (111 atoms): 88 s on 16 vCPUs (AMD EPYC)."]}